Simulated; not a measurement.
{"molecule": "Nb(NMe2)2", "what": "How bis(dimethylamido)niobium ionises, takes up an electron and breaks into ions, in the gas", "formula": "C4H12N2Nb", "ligands": {"NMe2": "dimethylamido"}, "about": "Each species is calculated as one molecule in vacuum, in its lowest form found. Molecules are chosen to fill series, and some have never been made.", "series": ["The ions of M(NMe2)2, in the gas", "The ions of NbX2, in the gas", "The ions of Nb(NMe2)ₙ, in the gas", "Ions by the loss of NMe2 from M(NMe2)2, in the gas", "Ions by the loss of X from NbX2, in the gas", "Ions by the loss of NMe2 from Nb(NMe2)ₙ, in the gas"], "method": {"program": "PySCF 2.15.1, with density fitting. Our own code converges most of its orbitals, by direct minimisation, moves the atoms, and does some of its sums in a faster order.", "structures": "Relaxed in ωB97X-D3(BJ) and def2-TZVP (def2-SVP on C and H past 12 atoms), with core potentials beyond Kr, and with diffuse s and p functions for an anion. Differences of its forces gave the harmonic vibrations. Hirshfeld's charges and spins rest on spherical, spin-restricted Hartree–Fock atoms in their ground configurations, with fractional fillings.", "search": "A neutral's shapes, conformers and spins were searched with the learned potential OrbMol-v2, and then with DFT. Each ion was relaxed in its likely spins, first in def2-SVP, from the neutral's structure, from forms that the potential proposed and, with up to 8 atoms, from stretched and bent ones. NMe2⁺ also started with a hydrogen moved on to the radical's N, O or S. An ion is given in the lowest form that any start reached, even if its bonds changed. Other isomers weren't searched for, and may lie lower.", "energies": "Differences of single points on those structures, with all electrons and scalar relativity (X2C), in x2c-TZVPPall with diffuse s, p and d functions (on H, x2c-TZVPall with a diffuse s). Each electronic state is the lowest found in ωB97X-D3(BJ), and the other methods start from it. Open shells are unrestricted, and so is a singlet where that was found to lower it. The main method is ωB97M-V, whose VV10 term is added after convergence, and B2GP-PLYP is a double hybrid. Each species has the spin that is lowest in ωB97M-V, unless all three other functionals put another lower. PBE0, and r²SCAN more so, tend to spread a hole or an extra electron too widely, which makes such ions too stable. An anion counts only if it holds its electron, in ωB97M-V and at its own structure, since the energy of one that doesn't depends on the basis.", "CCSD(T)": "On BHandHLYP's determinant of the same state, in x2c-QZVPPall with diffuse s to f functions (on H, x2c-TZVPPall with diffuse s and p). The empty orbitals are cut to the natural ones with fillings over about 10⁻⁴, and MP2 adds the rest. The valence is correlated, with the outer core of groups 1 to 12 and the filled d shell of groups 13 and 14. It isn't extrapolated to a complete basis.", "shared_terms": "Every method's value includes the same spin–orbit shift, from two-component X2C with Boettger's screening, in a split-valence basis, with 30% exact and 70% non-collinear Slater exchange, whose spin part is scaled where a transition metal's spin would otherwise change. In tests that scaling itself lowered a state by up to 0.14 eV (2% of an ionisation energy), and which states had it isn't recorded. The shift can also miss much of a degenerate level's lowering, which matters most in small radicals of heavy metals. Adiabatic values and thresholds are for 0 K, with the same unscaled zero-point energies. Vertical ones have none. An affinity is positive where the anion lies below the neutral.", "neutrals_whose_search_was_refined_in_PBE0-D3(BJ)_in_dft": ["NMe2"]}, "checks_against_measurements": ["On 24 measured vertical ionisation energies of transition metals' compounds (d⁰ and d¹⁰ halides and oxides, metallocenes and two carbonyls), ωB97M-V is off by a mean of 0.22 eV (2.3%), which passes the limit of 5% that was set beforehand, as do its trends. It had no case like this one, so this counts as unchecked.", "On 23 measured adiabatic ionisation energies of transition metals' compounds (small oxides, carbonyls, Cp compounds and three monofluorides), ωB97M-V is off by a mean of 0.22 eV (2.9%), which passes the limit of 5% that was set beforehand, as do its trends. It had no case like this one, so this counts as unchecked.", "On 36 measured adiabatic electron affinities of transition metals' compounds (mostly oxides and carbonyls, with only two halides), ωB97M-V is off by a mean of 0.20 eV (9.8%), which passes the limit of 12% that was set beforehand, as do its trends. It had no case like this one, so this counts as unchecked.", "On 14 measured vertical detachment energies (two thirds of them of metal halides' closed-shell anions), ωB97M-V is off by a mean of 0.13 eV (2.7%), but that is too few to judge. It gave no value for 1 more. Its mean signed error is -2.0%, and its largest is 0.22 eV. Its differences between related molecules are 17% off, and 5 of the 5 that are clearly not zero have the right sign. The other methods' mean errors are PBE0-D3(BJ) 11.1% on 14, r²SCAN-D4 15.0% on 14, B2GP-PLYP-D3(BJ) 5.4% on 14, CCSD(T) 1.2% on 14.", "On 16 measured thresholds of dissociative ionisation (of halomethanes, three hydrides and three carbonyls), ωB97M-V is off by a mean of 0.25 eV (2.1%), which passes the limit of 3% that was set beforehand, as do its trends. It had no case like this one, so this counts as unchecked.", "Vertical affinities and the other thresholds have no check of their own."], "check_of_the_search": "120 of these molecules, of up to 25 atoms, were drawn at random and calculated again from other starts, with twice the search. Of 63 main-group ones, 59 kept their ionisation energies and adiabatic affinity within 0.05 eV (about 0.5% of an ionisation energy), and in 1 a value changed by over 0.2 eV or only one search found the ion. Of 57 with a transition metal, 54 kept their ionisation energies and adiabatic affinity within 0.05 eV (about 0.5% of an ionisation energy), and in none a value changed by over 0.2 eV or only one search found the ion.", "check_in_a_second_code": "Psi4 1.11 repeated ωB97M-V's single points for 56 small molecules drawn at random, from its own first guess and with no search for the electronic state. Of 99 adiabatic ionisation energies and affinities, 88 agree within 0.02 eV (about 0.2% of an ionisation energy, or 1% of an affinity), and 9 differ by over 0.1 eV. In 8 of those Psi4's total energies are the higher, as they would be if it stopped in a higher state. The median difference is 0.3 meV. ", "doubts": ["Some of these results are doubtful; see the notes after them."], "ionisation": {"vertical_ionisation_energy": {"eV": {"ωB97M-V": 6.0, "PBE0-D3(BJ)": 5.96, "r²SCAN-D4": 5.85, "B2GP-PLYP-D3(BJ)": 5.83, "CCSD(T)": 5.92}, "agreement": "They agree on its sign, and span 0.17 eV (3% of ωB97M-V's).", "of_which_eV": {"spin–orbit": 0.0}}, "adiabatic_ionisation_energy": {"eV": {"ωB97M-V": 5.64, "PBE0-D3(BJ)": 5.61, "r²SCAN-D4": 5.55, "B2GP-PLYP-D3(BJ)": 5.49, "CCSD(T)": 5.59}, "agreement": "They agree on its sign, and span 0.15 eV (3% of ωB97M-V's).", "of_which_eV": {"zero-point": 0.04, "spin–orbit": 0.0}}, "the_ion's_relaxation_from_the_neutral's_structure_in_ωB97M-V_eV": -0.41, "the_orbital_that_is_emptied_in_ωB97M-V": {"percent_on": {"Nb 4d": 78, "N 2p": 8, "Nb 5s": 7, "beyond the free atoms' filled and partly filled shells": 4}, "rms_radius_Å": 1.6, "without_that_electron_it_is_a": "triplet"}}, "attachment": {"vertical_electron_affinity": {"eV": {"ωB97M-V": 0.27, "PBE0-D3(BJ)": 0.11, "r²SCAN-D4": 0.08, "B2GP-PLYP-D3(BJ)": 0.06, "CCSD(T)": 0.31}, "agreement": "They agree on its sign, and span 0.25 eV (93% of ωB97M-V's).", "of_which_eV": {"spin–orbit": 0.0}}, "adiabatic_electron_affinity": {"eV": {"ωB97M-V": 0.36, "PBE0-D3(BJ)": 0.15, "r²SCAN-D4": 0.13, "B2GP-PLYP-D3(BJ)": 0.14, "CCSD(T)": 0.38}, "agreement": "They agree on its sign, and span 0.25 eV (69% of ωB97M-V's).", "of_which_eV": {"zero-point": 0.05, "spin–orbit": 0.0}}, "anion's_vertical_detachment_energy": {"eV": {"ωB97M-V": 0.37, "PBE0-D3(BJ)": 0.17, "r²SCAN-D4": 0.13, "B2GP-PLYP-D3(BJ)": 0.16, "CCSD(T)": 0.4}, "agreement": "They agree on its sign, and span 0.27 eV (73% of ωB97M-V's).", "of_which_eV": {"spin–orbit": 0.0}}, "the_ion's_relaxation_from_the_neutral's_structure_in_ωB97M-V_eV": -0.04, "the_extra_electron's_orbital_in_the_relaxed_anion_in_ωB97M-V": {"percent_on": {"Nb 5s": 63, "Nb 4d": 25, "beyond the free atoms' filled and partly filled shells": 7}, "rms_radius_Å": 2.9, "without_that_electron_it_is_a": "quartet"}}, "breaking": {"a_threshold_is": "The least energy that an electron has to bring, for two parts at rest in their lowest forms. An ion can appear later than that, since no barrier or rate of breaking is calculated, and attachment happens only at the molecule's resonances, which aren't calculated either. A negative threshold means that the step gives out energy. To break a bond into neutrals or an ion pair, an electron usually has to excite the molecule first, which can take several eV more than the energy given. Only the breaks that are listed were calculated, and another, such as one within a ligand or the loss of H2 or HX, may need less.", "breaks": [{"parts": [{"species": "Nb(NMe2)", "name": "(dimethylamido)niobium", "spins": {"Nb(NMe2)": "quintet", "Nb(NMe2)⁺": "quartet", "Nb(NMe2)⁻": "quartet"}, "in_ωB97M-V_eV": {"adiabatic ionisation energy": 5.95, "adiabatic electron affinity": 0.59}}, {"species": "NMe2", "name": "dimethylaminyl radical", "spins": {"NMe2": "doublet", "NMe2⁺": "singlet", "NMe2⁻": "singlet"}, "in_ωB97M-V_eV": {"adiabatic ionisation energy, to NMe2⁺ (rearranged)": 5.76, "adiabatic electron affinity": 0.47}, "notes": ["NMe2⁺ has 1 stretched or broken C–H bond (1.97 Å) and 1 new N–H contact at a bonding distance (1.02 Å).", "In the search's def2-SVP, the lowest form with the neutral's bonds is a triplet 3.2 eV higher, which may not be a minimum."]}], "thresholds": [{"bond dissociation energy at 0 K": "Nb(NMe2)2 → Nb(NMe2) + NMe2", "eV": {"ωB97M-V": 3.53, "PBE0-D3(BJ)": 3.43, "r²SCAN-D4": 3.37, "B2GP-PLYP-D3(BJ)": 3.7, "CCSD(T)": 3.75}, "agreement": "They agree on its sign, and span 0.38 eV (11% of ωB97M-V's).", "of_which_eV": {"zero-point": -0.1, "spin–orbit": 0.0}}, {"dissociative ionisation": "e⁻ + Nb(NMe2)2 → Nb(NMe2)⁺ + NMe2 + 2 e⁻", "eV": {"ωB97M-V": 9.48, "PBE0-D3(BJ)": 9.5, "r²SCAN-D4": 9.49, "B2GP-PLYP-D3(BJ)": 9.65, "CCSD(T)": 9.77}, "agreement": "They agree on its sign, and span 0.29 eV (3% of ωB97M-V's).", "of_which_eV": {"zero-point": -0.09, "spin–orbit": 0.0}, "dissociation_energy_of_Nb(NMe2)2⁺_into_these_in_ωB97M-V_eV": 3.84}, {"dissociative ionisation": "e⁻ + Nb(NMe2)2 → Nb(NMe2) + NMe2⁺ (rearranged) + 2 e⁻", "eV": {"ωB97M-V": 9.29, "PBE0-D3(BJ)": 9.32, "r²SCAN-D4": 9.36, "B2GP-PLYP-D3(BJ)": 9.43, "CCSD(T)": 9.49}, "agreement": "They agree on its sign, and span 0.20 eV (2% of ωB97M-V's).", "of_which_eV": {"zero-point": 0.04, "spin–orbit": 0.0}, "dissociation_energy_of_Nb(NMe2)2⁺_into_these_in_ωB97M-V_eV": 3.65}, {"dissociative attachment": "e⁻ + Nb(NMe2)2 → Nb(NMe2)⁻ + NMe2", "eV": {"ωB97M-V": 2.94, "PBE0-D3(BJ)": 3.07, "r²SCAN-D4": 3.03, "B2GP-PLYP-D3(BJ)": 3.23, "CCSD(T)": 3.05}, "agreement": "They agree on its sign, and span 0.29 eV (10% of ωB97M-V's).", "of_which_eV": {"zero-point": -0.13, "spin–orbit": 0.0}, "dissociation_energy_of_Nb(NMe2)2⁻_into_these_in_ωB97M-V_eV": 3.3}, {"dissociative attachment": "e⁻ + Nb(NMe2)2 → Nb(NMe2) + NMe2⁻", "eV": {"ωB97M-V": 3.07, "PBE0-D3(BJ)": 3.04, "r²SCAN-D4": 2.97, "B2GP-PLYP-D3(BJ)": 3.24, "CCSD(T)": 3.24}, "agreement": "They agree on its sign, and span 0.27 eV (9% of ωB97M-V's).", "of_which_eV": {"zero-point": -0.18, "spin–orbit": 0.0}, "dissociation_energy_of_Nb(NMe2)2⁻_into_these_in_ωB97M-V_eV": 3.43}, {"ion pair": "e⁻ + Nb(NMe2)2 → Nb(NMe2)⁻ + NMe2⁺ (rearranged) + e⁻", "eV": {"ωB97M-V": 8.7, "PBE0-D3(BJ)": 8.95, "r²SCAN-D4": 9.02, "B2GP-PLYP-D3(BJ)": 8.96, "CCSD(T)": 8.78}, "agreement": "They agree on its sign, and span 0.32 eV (4% of ωB97M-V's).", "of_which_eV": {"zero-point": 0.02, "spin–orbit": 0.0}}]}], "notes": ["In ωB97M-V the lowest dissociative ionisation here is e⁻ + Nb(NMe2)2 → Nb(NMe2) + NMe2⁺ (rearranged) + 2 e⁻, at 9.29 eV. It's the lowest in the other methods too.", "Of the thresholds given, the lowest whose ion keeps its own bonds is e⁻ + Nb(NMe2)2 → Nb(NMe2)⁺ + NMe2 + 2 e⁻, at 9.48 eV.", "In ωB97M-V the lowest dissociative attachment here is e⁻ + Nb(NMe2)2 → Nb(NMe2)⁻ + NMe2, at 2.94 eV. Another is lower in PBE0-D3(BJ) and r²SCAN-D4."]}, "structures": [{"species": "Nb(NMe2)2", "spin": "quartet", "⟨S²⟩_in_ωB97M-V": 3.76, "spins_relaxed": ["doublet", "quartet"], "electronic_energies_of_other_low_spins_over_this_one_eV": {"doublet": {"ωB97M-V": 0.22, "PBE0-D3(BJ)": 0.37, "r²SCAN-D4": 0.3, "B2GP-PLYP-D3(BJ)": 0.27, "note": "This is a mixture of spins (⟨S²⟩ is 1.27 in ωB97M-V), so the pure doublet's gap may differ much."}}, "starts_relaxed": {"by the learned potential": 66, "by DFT": 2}, "in_ωB97X-D3(BJ)": {"parts": [{"part": "Nb", "count": 1, "Hirshfeld_charge_e": 0.32, "Hirshfeld_spin": 2.79}, {"part": "NMe2", "count": 2, "distances_Å": {"Nb–N": 1.971}, "Hirshfeld_charge_e": -0.16, "Hirshfeld_spin": 0.11}], "angles_degrees": {"N–Nb–N": [138]}, "zero_point_energy_eV": 4.44, "atoms_Å": "Nb 0.000 0.000 0.000; C 0.836 -3.095 -0.197; N 0.152 -1.882 -0.565; C -0.823 -2.031 -1.631; H 1.550 -2.889 0.616; H 0.132 -3.875 0.155; H 1.403 -3.518 -1.049; H -0.365 -2.360 -2.583; H -1.309 -1.049 -1.839; H -1.639 -2.733 -1.372; C 0.383 2.490 1.053; N 0.557 1.126 1.519; C 1.122 1.004 2.838; H -0.049 2.486 0.024; H 1.338 3.046 0.987; H -0.318 3.069 1.684; H 0.487 1.496 3.601; H 1.216 -0.059 3.108; H 2.129 1.462 2.898"}}, {"species": "Nb(NMe2)2⁺", "spin": "triplet", "⟨S²⟩_in_ωB97M-V": 2.02, "spins_relaxed": ["singlet", "triplet", "quintet"], "electronic_energies_of_other_low_spins_over_this_one_eV": {"singlet": {"ωB97M-V": 0.23, "PBE0-D3(BJ)": 0.28, "r²SCAN-D4": 0.27, "B2GP-PLYP-D3(BJ)": 0.24, "note": "This is a mixture of spins (⟨S²⟩ is 1.00 in ωB97M-V), so the pure singlet's gap may differ much. It's probably about twice as large."}}, "starts_relaxed": {"by the learned potential": 48, "by DFT": 5}, "in_ωB97X-D3(BJ)": {"parts": [{"part": "Nb", "count": 1, "Hirshfeld_charge_e": 0.76, "Hirshfeld_spin": 1.92}, {"part": "NMe2", "count": 2, "distances_Å": {"Nb–N": 1.894}, "Hirshfeld_charge_e": 0.12, "Hirshfeld_spin": 0.04}], "angles_degrees": {"N–Nb–N": [119]}, "zero_point_energy_eV": 4.482, "atoms_Å": "Nb 0.000 0.000 0.000; C 1.171 -2.893 0.210; N 0.451 -1.793 -0.411; C -0.088 -2.050 -1.746; H 1.522 -2.592 1.206; H 0.512 -3.770 0.317; H 2.041 -3.177 -0.404; H 0.709 -2.276 -2.472; H -0.616 -1.144 -2.129; H -0.825 -2.869 -1.735; C 0.788 2.347 1.065; N 0.993 0.922 1.323; C 1.869 0.595 2.437; H 0.113 2.486 0.187; H 1.732 2.858 0.817; H 0.307 2.848 1.921; H 1.469 1.015 3.374; H 1.943 -0.496 2.543; H 2.877 1.005 2.266"}}, {"species": "Nb(NMe2)2⁻", "spin": "triplet", "⟨S²⟩_in_ωB97M-V": 2.09, "spins_relaxed": ["singlet", "triplet", "quintet"], "electronic_energies_of_other_low_spins_over_this_one_eV": {"quintet": {"ωB97M-V": 0.31, "PBE0-D3(BJ)": 0.07, "r²SCAN-D4": 0.04, "B2GP-PLYP-D3(BJ)": 0.2}, "singlet": {"ωB97M-V": 0.38, "PBE0-D3(BJ)": 0.29, "r²SCAN-D4": 0.13, "B2GP-PLYP-D3(BJ)": 0.09, "note": "This is a mixture of spins (⟨S²⟩ is 0.98 in ωB97M-V), so the pure singlet's gap may differ much. It's probably about twice as large."}}, "starts_relaxed": {"by the learned potential": 66, "by DFT": 7}, "in_ωB97X-D3(BJ)": {"parts": [{"part": "Nb", "count": 1, "Hirshfeld_charge_e": -0.14, "Hirshfeld_spin": 1.96}, {"part": "NMe2", "count": 2, "distances_Å": {"Nb–N": 2.01}, "Hirshfeld_charge_e": -0.43, "Hirshfeld_spin": 0.02}], "angles_degrees": {"N–Nb–N": [141]}, "zero_point_energy_eV": 4.391, "atoms_Å": "Nb 0.000 0.000 0.000; C 1.134 -2.952 -0.539; N 0.205 -1.873 -0.700; C -0.964 -2.229 -1.473; H 2.000 -2.616 0.055; H 0.682 -3.826 -0.015; H 1.518 -3.324 -1.516; H -0.709 -2.533 -2.512; H -1.647 -1.358 -1.552; H -1.551 -3.053 -1.009; C 0.503 2.589 1.054; N 0.652 1.211 1.467; C 1.315 1.061 2.728; H -0.003 2.638 0.067; H 1.478 3.111 0.938; H -0.119 3.179 1.762; H 0.761 1.562 3.554; H 1.400 -0.008 2.982; H 2.343 1.491 2.720"}}], "notes_on_the_results": {"doubts": ["In the reference determinant of CCSD(T), Nb(NMe2)2⁻ is a mixture of spins (⟨S²⟩ is 2.31, against 2.00 for a pure triplet), which makes CCSD(T) and B2GP-PLYP-D3(BJ) less sure.", "In the reference determinant of B2GP-PLYP-D3(BJ), Nb(NMe2)⁻ is a mixture of spins (⟨S²⟩ is 4.11, against 3.75 for a pure quartet), which makes B2GP-PLYP-D3(BJ) less sure.", "In the reference determinant of CCSD(T), Nb(NMe2)2⁻ at the neutral's structure is a mixture of spins (⟨S²⟩ is 2.40, against 2.00 for a pure triplet), which makes CCSD(T) and B2GP-PLYP-D3(BJ) less sure."]}, "run_times": ["search over shapes, conformers and spins, with the learned potential OrbMol-v2, 2 runs (10 to 19 atoms): 29 to 130 s each on 4 vCPUs (AMD EPYC).", "ωB97X-D3(BJ) relaxations of a neutral species, with its vibrations, and its single points in four functionals and with spin–orbit coupling, and its ions at that structure, its Hartree–Fock orbitals and its dipole in small fields, in PySCF (19 atoms): 2,899 s on 8 vCPUs (AMD EPYC).", "CCSD(T) in a quadruple-zeta basis, in PySCF, 6 runs (19 atoms): 7,476 to 18,020 s each on 32 vCPUs (AMD EPYC, Intel Xeon).", "search over the ions' shapes, conformers and spins, with the learned potential OrbMol-v2, 3 runs (9 to 19 atoms): 34 to 132 s each on 4 vCPUs (AMD EPYC).", "ωB97X-D3(BJ) relaxations of a cation, with its vibrations, and its single points in four functionals and with spin–orbit coupling, in PySCF (19 atoms): 1,875 s on 8 vCPUs (AMD EPYC).", "ωB97X-D3(BJ) relaxations of an anion, with its vibrations, and its single points in four functionals and with spin–orbit coupling, in PySCF (19 atoms): 2,178 s on 8 vCPUs (AMD EPYC).", "ωB97X-D3(BJ) relaxations of a neutral species, with its vibrations, and its single points in four functionals and with spin–orbit coupling, and its ions at that structure, its Hartree–Fock orbitals and its dipole in small fields, in PySCF, 2 runs (9 to 10 atoms): 333 to 1,317 s each on 4 vCPUs (AMD EPYC).", "CCSD(T) in a quadruple-zeta basis, in PySCF, 6 runs (10 atoms): 579 to 1,599 s each on 8 vCPUs (AMD EPYC).", "ωB97X-D3(BJ) relaxations of a cation, with its vibrations, and its single points in four functionals and with spin–orbit coupling, in PySCF, 2 runs (9 to 10 atoms): 185 to 1,146 s each on 4 vCPUs (AMD EPYC, Intel Xeon).", "ωB97X-D3(BJ) relaxations of an anion, with its vibrations, and its single points in four functionals and with spin–orbit coupling, in PySCF, 2 runs (9 to 10 atoms): 236 to 1,607 s each on 4 vCPUs (AMD EPYC).", "CCSD(T) in a quadruple-zeta basis, in PySCF, 3 runs (9 atoms): 47 to 250 s each on 4 vCPUs (AMD EPYC, Intel Xeon)."]}